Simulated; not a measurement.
{"title": "Selective deposition: MoO₂Cl₂ [dichlorodioxomolybdenum] on a layer of the inhibitor PhPO₃H₂ [phenylphosphonic acid] on amorphous SiO₂ with 4.1 OH per nm²", "layer": {"each_molecule_binds_by": "PhPO₃H₂ + OH* → PC₆H₆O₃* + H₂O", "molecules_in_the_full_cell": 5, "molecules_per_nm2": 3.4, "note": "The layer is taken as given here, whether or not it would form and last at a process's temperature."}, "notation": "A star marks what is bound to the surface, and an inhibitor's group is written as its formula in square brackets.", "series": [{"series": "Selective deposition: MoO₂Cl₂ [dichlorodioxomolybdenum] on a layer of PhPO₃H₂ [phenylphosphonic acid] on each surface", "what_changes": "the surface"}, {"series": "Selective deposition: each precursor on a layer of PhPO₃H₂ [phenylphosphonic acid] on amorphous SiO₂ with 4.1 OH per nm²", "what_changes": "the precursor"}, {"series": "Selective deposition: MoO₂Cl₂ [dichlorodioxomolybdenum] on a layer of each inhibitor on amorphous SiO₂ with 4.1 OH per nm²", "what_changes": "the inhibitor"}], "method": {"slab": "The slab was cut from a glass that the learned potential PET-MAD-S 1.6 quenched from the melt, and that r²SCAN+rVV10 relaxed to zero stress. Its lower part is held, and the cut bonds there are capped with H or OH. That potential chose which silanols to condense, and annealed the top, and r²SCAN+rVV10 then chose among several forms. Learned potentials proposed the layer's packing. For this record DFT relaxed all but the 34 held atoms of the slab's 171 (Si₂₉P₅C₃₀H₃₇O₇₀), in a periodic cell of 12.05 by 12.04 Å at 91° (1.45 nm²) that is 30 Å high. Those atoms and that height are the full layer's.", "dft": "Plane-wave PAW DFT, with a cutoff of 540 eV (around which the plane waves fade out), the Γ point alone, Gaussian smearing of 0.01 eV and a dipole correction. Each gas is one molecule in a box, at the same cutoff. Structures were converged on r²SCAN+rVV10's own forces, to 0.05 eV/Å, or at worst 0.1, unless a doubt says otherwise, by our optimiser, in which a learned potential only chooses the next point. Each energy is then a single point with a search for lower electronic states, magnetic ones included. The values in HSE06-D3(BJ), optB88-vdW, rev-vdW-DF2 and ωB97M-V are such single points on r²SCAN+rVV10's structures, and not those methods' own minima or saddles.", "search": "The structures were proposed by the potential PET-MAD (PET-MAD-S 1.6, learned from r²SCAN without spin), with D3(BJ) added. For binding, the whole precursor was dropped on the layer from up to 32 starts, and the lowest were briefly annealed with the layer. A reaction's own start counts as bound too, unless the potential's way in to it has a hump that would hinder it. A lower start behind such a hump is noted, or listed as a reaction if it binds by over 1.8 eV. Each search's energies count from the lowest, in DFT, of a few forms of the layer alone, among them any lower one that it had itself made. These reactions were searched, unless a note says otherwise: up to three sorts with the face itself, at the roomiest places that the layer leaves, and the likeliest of a few sorts of attack on the inhibitor. For each, the precursor was lowered into the layer from up to 32 starts, held with its bonds half made, and annealed. The lowest structures were climbed to saddles, or scanned along those bonds. Where the top was low, the precursor was also drawn back out by stages, to look for a higher point on its way in. DFT then converged the best path's top and its products, but didn't follow the path between them. A saddle has a negative curvature in DFT along the reacting bonds, and may have soft unstable motions besides. Where none was reached, the top is a structure that springs held, without the springs' energy, which can lie above or below the true saddle. Where the way in has a top too, the values are for the one whose free energy at 500 K is estimated to be higher, and each rate takes whichever is higher by its own method and temperature. A second learned potential also annealed some of the best structures, and its structure is used where DFT found that clearly lower. A lower pose or path, or another reaction altogether, may exist.", "states": "All of these are r²SCAN+rVV10's, unless a key names another method. An atom's number is its place in the cell, and a bonded neighbour is any atom within about 1.3 times the sum of the covalent radii, which at a saddle can be a mere contact. Energies count from the surface before the step, with any arriving gas far away. A slab's gap and edges are those of the whole thin slab at its k-points, surface states and underside included, so they aren't the material's own. The dipole is the whole cell's, and is positive where its positive end is on top. The room above a site is the mean distance to the inhibitors' nearest heavy atom from points 1.5, 3 and 4.5 Å above it, each counted up to 6 Å. Positions are those of the precursor and the atoms that hold it, with the vacuum along +z.", "rates": "Rates are by transition-state theory, from each named method's energies on r²SCAN+rVV10's structures, with a value for each temperature. The spread is the range of the methods' logarithms. rev-vdW-DF2 and optB88-vdW are close kin, so their agreement shows little. Gases are ideal, with their translation, rigid rotation, symmetry number and spin. Calculated vibrations are r²SCAN+rVV10's harmonic ones, of the whole molecule and of the surface's light atoms that it engages. A small imaginary one counts as real, and any under 50 cm⁻¹ is raised to that. Estimated vibrations come from a rule of ours, which turns a gas's rigid motions into soft vibrations and is fitted to calculated ones, so their prefactors are only typical ones. On 919 calculated states, most of them outside that fit, it misses the free energy's thermal part by 12% on average (about 13-fold in a rate at 280 °C), and by far more with bulky ligands, so it's shifted to match a like calculated state where there is one. Every site is taken to cover 0.2 nm², to match the calculated one, to ignore its neighbours and to trap each molecule that strikes it while it's empty. Desorption follows from that by detailed balance. “At once” marks a constant over kT/h, about 10¹³ s⁻¹, where this theory fails and no spread is given. A reaction's rate is how fast an unreacted site is converted for good, if that were its only reaction. A product can fall back until its by-product leaves, or until a further step uses it up, which is assumed to take a second. Only the time that a site spends unreacted is counted, so a rate can exceed that step's. The rate includes the wait for a molecule, so it can't exceed the collisions, and methods that all reach that limit may still differ on the barrier. Tunnelling, other conformers and a weakly bound molecule's free gliding are left out, so the spread isn't the whole error. These are single steps on an ideal face, and not rates of growth."}, "known_errors": ["This method's transition states missed our check against measurements: r²SCAN+rVV10 put 18 of 19, mostly of small molecules on silicon and metals, lower against the gas than experiments do, and was off by 0.38 eV on average (76% of their mean size, or 3.7 decades in a rate at 250 °C), and rev-vdW-DF2 by 0.30 eV (59%). A second check judged r²SCAN+rVV10's mean errors by pass marks that we fixed beforehand. Its measurements are mostly of small molecules, and its desorptions mostly of weakly bound ones, near 200 K. The 55 free-energy barriers to desorption from metals were 22% off, mostly too high, which passes, but is no better than guessing one value for all (rev-vdW-DF2 was 30% off, mostly too low, and misses). Without Au and Ag r²SCAN+rVV10's error is 32%, which would miss. The 31 on bare oxides and graphite were 18% off, which passes (rev-vdW-DF2 was 29% off, and misses). The 20 prefactors of desorption were 1.5 decades off, mostly too high, which only just passes, but is no better than guessing one value for all. The 16 free-energy barriers to a first reaction on metals were 26% off, mostly too low, which misses (rev-vdW-DF2 was 26% off, mostly too low, and misses). The 14 free-energy barriers to a layer's decomposition on metals were 51% off, mostly too high, which misses, and is no better than guessing one value for all (rev-vdW-DF2 was 50% off, and misses). The worst was four times too high, in a perfect layer that left its fragments no free site, and 3 more layers gave no value. The 10 chances that a precursor reacts at a collision were 4.2 decades off, too high in 8, which misses, and is no better than guessing one value for all (rev-vdW-DF2 was 4.0 decades off, too high in 8, and misses). About half of those references are our estimates from the dose that saturates a face, whereas the calculation is for its best site. The 12 chances that H₂ or CH₄ reacts at a collision with a metal were 1.6 decades off, too high in 12, which passes (rev-vdW-DF2 was 1.0 decades off, too high in 10, and passes). The 43 full layers' densities were 27% off, which misses. On metals the outcome was right for 42 of 43 molecules that react on heating, and 18 of 27 that leave whole, which misses. Another 5 of its slowest cases hadn't ended. No rate was checked for a precursor of Mo, Ru or Hf, on a native oxide, or for any precursor on a layer.", "The layer is one packing in a small periodic cell, on an ideal slab, and a missing molecule repeats in every cell. A real layer has a range of gaps, and boundaries and dirt, and can spread aside to make room. A co-reactant can also change it, as by hydrolysing a silane's remaining ligands. So these numbers don't say whether a real film grows. No barrier in a layer has been checked against a measurement.", "Forty cases on layers were searched again, from another seed and with twice the effort. In r²SCAN+rVV10, 76 bound states moved by 0.06 eV on average (5% of the binding), and three were lower by 0.2 to 0.9 eV. 126 reactions' tops moved by 0.15 eV (13% of their mean distance from the gas's level): 12 were lower by 0.2 to 1.3 eV, and 14 higher by 0.2 to 1.0. So the fastest rate at 250 °C moved over a hundredfold on 17 of 75 faces. Both searches share their potentials and their rules for sites, and can miss the same path.", "Outside the rates, energies are electronic ones, extrapolated to no smearing, with no zero-point, thermal or entropy terms and no spin–orbit coupling. They hold for this slab and coverage, and the slab's size wasn't varied for this case.", "These are calculated steps on ideal slabs, and no forecast of whether or where a film grows, even where the methods agree. A rule that we built on such steps called 22 of 50 published cases of selective deposition rightly (44%), where always saying “no selectivity” gets 25.", "The SiO₂ slab isn't in its lowest form. The values here count from the slab as it was prepared, unless they say otherwise."], "doubts": ["This is one patch of 1.5 nm² of one glass, whose sites differ from each other and from other patches'. It has strained small rings, and hollows about 5 Å deep."], "on_the_full_layer": {"doubts": ["Some of these results are doubtful; see the notes after them."], "the_layer_alone": {"room_above_the_roomiest_site_Å": 2.4, "gap_eV": {"r²SCAN+rVV10": 4.38, "HSE06-D3(BJ)": 5.12}, "band_edges_from_the_vacuum_eV": {"r²SCAN+rVV10": {"highest_filled": -6.08, "lowest_empty": -1.7}, "HSE06-D3(BJ)": {"highest_filled": -6.46, "lowest_empty": -1.34}}, "dipole_e_Å": -0.06}, "binding": {"value": {"quantity": "adsorption energy of the whole precursor, which is negative where it binds", "eV": {"r²SCAN+rVV10": -1.12, "HSE06-D3(BJ)": -1.22, "optB88-vdW": -1.16, "rev-vdW-DF2": -0.91, "ωB97M-V": -1.26}, "agreement": "The slab's 5 methods with dispersion agree on the sign, and span 0.35 eV, or 31% of r²SCAN+rVV10's value."}, "held_by": "bonding of its Mo to an inhibitor's O and hydrogen bonding of its Cl to an inhibitor's H", "shortest_distances_Å": {"its Cl to an inhibitor's H": 2.03, "its Mo to an inhibitor's O": 2.07}, "height_of_its_Mo_above_the_undisturbed_layer's_highest_heavy_atom_Å": -1.6, "bader_charge_of_the_bound_molecule_e": -0.15}, "reactions": [{"sort": "exchange of its Cl with the face's O–H", "equation": "O–H* + MoO₂Cl₂ → O–MoO₂Cl* + HCl"}, {"sort": "an attack at the inhibitor's own O–H, with the precursor bonding to that group's free O", "equation": "[C₆H₅O₃P]H* + MoO₂Cl₂ → [C₆H₅O₃P]MoO₂Cl* + HCl", "outcome": "DFT converged a saddle, which in the learned potential leads from the whole precursor to the products. On the way in between the inhibitors, the potential found no hump that lay above both its own top of the reaction and a level 1.1 eV under the gas.", "values": [{"quantity": "energy of the saddle, from the layer and the gas apart", "eV": {"r²SCAN+rVV10": 0.04, "HSE06-D3(BJ)": 0.05, "optB88-vdW": -0.06, "rev-vdW-DF2": 0.18, "ωB97M-V": -0.04}, "agreement": "The slab's 5 methods with dispersion disagree on the sign, and span 0.24 eV, about a value near zero."}, {"quantity": "barrier, from the bound precursor to the saddle", "eV": {"r²SCAN+rVV10": 1.16, "HSE06-D3(BJ)": 1.27, "optB88-vdW": 1.1, "rev-vdW-DF2": 1.09, "ωB97M-V": 1.22}, "agreement": "The slab's 5 methods with dispersion span 0.18 eV, or 16% of r²SCAN+rVV10's value."}, {"quantity": "reaction energy with its last product in the gas, from the layer and the gas apart", "eV": {"r²SCAN+rVV10": -0.36, "HSE06-D3(BJ)": -0.39, "optB88-vdW": -0.43, "rev-vdW-DF2": -0.2, "ωB97M-V": -0.58}, "agreement": "The slab's 5 methods with dispersion agree on the sign, and span 0.38 eV, or 106% of r²SCAN+rVV10's value."}], "notes": ["HSE06-D3(BJ)'s values are less sure, since the program warned of the surface without what leaves (dispersion reference change)."], "states": [{"state": "the reaction's top", "energy_eV": 0.04, "lengths_Å": {"H102–Cl175": 3.74, "Mo172–O95": 3.14, "O94–H102": 1.02, "Mo172–Cl175": 2.36}, "height_of_its_Mo_above_the_undisturbed_layer's_highest_heavy_atom_Å": -0.7, "bonded_neighbours_Å": {"O94": "H102 1.02, P93 1.59", "O95": "P93 1.47", "H102": "O94 1.02", "Mo172": "O174 1.67, O173 1.74, O143 2.10, Cl176 2.30, Cl175 2.36", "Cl175": "Mo172 2.36"}, "bader_charges_e": {"O94": -1.47, "O95": -1.53, "H102": 0.69, "Mo172": 2.58, "Cl175": -0.56}, "gap_eV": {"r²SCAN+rVV10": 2.45, "HSE06-D3(BJ)": 3.18}, "dipole_e_Å": -0.57}, {"state": "the surface without what leaves", "energy_eV": -0.36, "lengths_Å": {"Mo172–O95": 2.03}, "height_of_its_Mo_above_the_undisturbed_layer's_highest_heavy_atom_Å": -1.4, "bonded_neighbours_Å": {"O94": "P93 1.49", "O95": "P93 1.52, Mo172 2.03", "Mo172": "O174 1.68, O173 1.72, O95 2.03, O111 2.20, O143 2.27, Cl176 2.33"}, "bader_charges_e": {"O94": -1.52, "O95": -1.46, "Mo172": 2.72}, "gap_eV": {"r²SCAN+rVV10": 2.72, "HSE06-D3(BJ)": 3.49}, "dipole_e_Å": -0.47}], "positions_Å": {"the reaction's top": "P93 11.91 0.84 17.05; O94 10.65 0.41 17.92; O95 12.42 2.20 17.21; H102 10.01 1.21 17.99; O143 11.55 4.35 18.52; Mo172 12.55 3.40 20.11; O173 13.96 4.12 19.39; O174 12.79 1.76 20.00; Cl175 10.33 3.51 20.92; Cl176 13.24 3.93 22.24"}, "notes_on_the_results": {"doubts": ["In DFT its products didn't keep the equation's bonds while they lay together on the surface, so only their energy apart is given."]}}], "rates": {"celsius": [250, 400, 550], "gas_pressure_Pa": 10, "log10_collisions_with_a_site_per_second": [4.2, 4.2, 4.1], "the_whole_molecule": {"vibrations": "estimated", "entropy_of_adsorption_J_per_mol_K_at_400_C_and_1_bar": -191, "desorption": {"log10_prefactor_per_second_at_400_C": 17.9, "arrhenius_activation_energy_eV_at_400_C": {"r²SCAN+rVV10": 1.02, "rev-vdW-DF2": 0.81, "optB88-vdW": 1.07, "HSE06-D3(BJ)": 1.13, "ωB97M-V": 1.17}, "log10_rate_constant_per_second": {"r²SCAN+rVV10": [8.0, 10.3, 11.6], "rev-vdW-DF2": [10.1, 11.8, 12.9], "optB88-vdW": [7.6, 9.9, 11.4], "HSE06-D3(BJ)": [7.0, 9.5, 11.0], "ωB97M-V": [6.6, 9.2, 10.8], "spread": [3.5, 2.6, 2.1]}}, "log10_share_of_sites_taken_if_it_did_not_react": {"r²SCAN+rVV10": [-3.8, -6.1, -7.5], "rev-vdW-DF2": [-5.9, -7.7, -8.8], "optB88-vdW": [-3.4, -5.8, -7.2], "HSE06-D3(BJ)": [-2.8, -5.3, -6.9], "ωB97M-V": [-2.4, -5.0, -6.6], "spread": [3.5, 2.7, 2.2]}}, "reactions": [{"equation": "O–H* + MoO₂Cl₂ → O–MoO₂Cl* + HCl"}, {"equation": "[C₆H₅O₃P]H* + MoO₂Cl₂ → [C₆H₅O₃P]MoO₂Cl* + HCl, where the inhibitor's group is in square brackets", "vibrations": "calculated and estimated", "over_its_transition_state_from_the_bound_molecule": {"log10_prefactor_per_second_at_400_C": 13.2, "arrhenius_activation_energy_eV_at_400_C": {"r²SCAN+rVV10": 1.22, "rev-vdW-DF2": 1.15, "optB88-vdW": 1.16, "HSE06-D3(BJ)": 1.33, "ωB97M-V": 1.28}, "log10_rate_constant_per_second": {"r²SCAN+rVV10": [1.5, 4.1, 5.8], "rev-vdW-DF2": [2.2, 4.6, 6.2], "optB88-vdW": [2.0, 4.5, 6.1], "HSE06-D3(BJ)": [0.4, 3.3, 5.1], "ωB97M-V": [0.9, 3.6, 5.4], "spread": [1.8, 1.3, 1.1]}}, "log10_chance_that_a_colliding_molecule_reacts_before_it_leaves": {"r²SCAN+rVV10": [-6.5, -6.1, -5.9], "rev-vdW-DF2": [-7.9, -7.2, -6.7], "optB88-vdW": [-5.6, -5.4, -5.2], "HSE06-D3(BJ)": [-6.6, -6.2, -5.9], "ωB97M-V": [-5.7, -5.5, -5.4], "spread": [2.3, 1.8, 1.5]}, "log10_rate_per_site_per_second_if_it_were_the_only_reaction": {"r²SCAN+rVV10": [-2.3, -2.0, -1.7], "rev-vdW-DF2": [-3.7, -3.0, -2.6], "optB88-vdW": [-1.3, -1.2, -1.1], "HSE06-D3(BJ)": [-2.4, -2.0, -1.8], "ωB97M-V": [-1.5, -1.4, -1.2], "spread": [2.4, 1.8, 1.5]}}]}, "notes_on_the_results": {"doubts": ["D3's coefficients for Mo switch near these structures, by a step of about 0.09 eV for each such atom, so HSE06-D3(BJ)'s values are less sure."]}}, "on_the_layer_with_one_molecule_missing": {"doubts": ["Some of these results are doubtful; see the notes after them."], "the_layer_alone": {"room_above_the_roomiest_site_Å": 3.5, "gap_eV": {"r²SCAN+rVV10": 4.44, "HSE06-D3(BJ)": 5.17}, "band_edges_from_the_vacuum_eV": {"r²SCAN+rVV10": {"highest_filled": -6.41, "lowest_empty": -1.98}, "HSE06-D3(BJ)": {"highest_filled": -6.81, "lowest_empty": -1.64}}, "dipole_e_Å": -0.41}, "binding": {"value": {"quantity": "adsorption energy of the whole precursor, which is negative where it binds", "eV": {"r²SCAN+rVV10": -1.38, "HSE06-D3(BJ)": -1.53, "optB88-vdW": -1.42, "rev-vdW-DF2": -1.17, "ωB97M-V": -1.48}, "agreement": "The slab's 5 methods with dispersion agree on the sign, and span 0.36 eV, or 26% of r²SCAN+rVV10's value."}, "held_by": "bonding of its Mo to an inhibitor's O and hydrogen bonding of its Cl to the face's H", "shortest_distances_Å": {"its Cl to the face's H": 2.5, "its Mo to an inhibitor's O": 2.11}, "height_of_its_Mo_above_the_undisturbed_layer's_highest_heavy_atom_Å": -2.0, "bader_charge_of_the_bound_molecule_e": -0.11}, "reactions": [{"sort": "exchange of its Cl with the face's O–H", "equation": "O–H* + MoO₂Cl₂ → O–MoO₂Cl* + HCl"}, {"sort": "an attack at the inhibitor's own O–H", "equation": "[C₆H₅O₃P]H* + MoO₂Cl₂ → [C₆H₅O₃P]MoO₂Cl* + HCl", "outcome": "DFT converged a saddle, which in the learned potential leads from the whole precursor to the products. On the way in between the inhibitors, the potential found no hump that lay above both its own top of the reaction and a level 1.1 eV under the gas.", "doubts": ["Some of these results are doubtful; see the notes after them."], "values": [{"quantity": "energy of the saddle, from the layer and the gas apart", "eV": {"r²SCAN+rVV10": -0.39, "HSE06-D3(BJ)": -0.46, "optB88-vdW": -0.5, "rev-vdW-DF2": -0.23, "ωB97M-V": -0.41}, "agreement": "The slab's 5 methods with dispersion agree on the sign, and span 0.27 eV, or 69% of r²SCAN+rVV10's value."}, {"quantity": "barrier, from the bound precursor to the saddle", "eV": {"r²SCAN+rVV10": 0.99, "HSE06-D3(BJ)": 1.08, "optB88-vdW": 0.92, "rev-vdW-DF2": 0.94, "ωB97M-V": 1.07}, "agreement": "The slab's 5 methods with dispersion span 0.16 eV, or 16% of r²SCAN+rVV10's value."}, {"quantity": "reaction energy with all the products on the surface, from the layer and the gas apart", "eV": {"r²SCAN+rVV10": -0.55, "HSE06-D3(BJ)": -0.64, "optB88-vdW": -0.69, "rev-vdW-DF2": -0.41, "ωB97M-V": -0.62}, "agreement": "The slab's 5 methods with dispersion agree on the sign, and span 0.28 eV, or 51% of r²SCAN+rVV10's value."}, {"quantity": "reaction energy with its last product in the gas, from the layer and the gas apart", "eV": {"r²SCAN+rVV10": -0.2, "HSE06-D3(BJ)": -0.31, "optB88-vdW": -0.28, "rev-vdW-DF2": -0.1, "ωB97M-V": -0.36}, "agreement": "The slab's 5 methods with dispersion agree on the sign, and span 0.26 eV, or 130% of r²SCAN+rVV10's value."}], "states": [{"state": "the reaction's top", "energy_eV": -0.39, "lengths_Å": {"H104–Cl161": 1.66, "Mo158–O96": 2.24, "O96–H104": 1.11, "Mo158–Cl161": 3.21}, "height_of_its_Mo_above_the_undisturbed_layer's_highest_heavy_atom_Å": -1.3, "bonded_neighbours_Å": {"O96": "H104 1.11, P95 1.58, Mo158 2.24", "H104": "O96 1.11, Cl161 1.66", "Mo158": "O159 1.67, O160 1.68, O113 2.07, O96 2.24, Cl162 2.27", "Cl161": "H104 1.66"}, "bader_charges_e": {"O96": -1.45, "H104": 0.58, "Mo158": 2.61, "Cl161": -0.66}, "gap_eV": {"r²SCAN+rVV10": 2.41, "HSE06-D3(BJ)": 3.18}, "dipole_e_Å": -0.56}, {"state": "the products on the surface", "energy_eV": -0.55, "lengths_Å": {"H104–Cl161": 1.37, "Mo158–O96": 1.96, "O96–H104": 2.81, "Mo158–Cl161": 3.82}, "height_of_its_Mo_above_the_undisturbed_layer's_highest_heavy_atom_Å": -1.3, "bonded_neighbours_Å": {"O96": "P95 1.56, Mo158 1.96", "H104": "Cl161 1.37", "Mo158": "O159 1.68, O160 1.68, O96 1.96, O113 2.37, Cl162 2.29", "Cl161": "H104 1.37"}, "bader_charges_e": {"O96": -1.42, "H104": 0.46, "Mo158": 2.61, "Cl161": -0.5}, "gap_eV": {"r²SCAN+rVV10": 2.95, "HSE06-D3(BJ)": 3.74}, "dipole_e_Å": -0.59}, {"state": "the surface without what leaves", "energy_eV": -0.2, "lengths_Å": {"Mo158–O96": 2.04}, "height_of_its_Mo_above_the_undisturbed_layer's_highest_heavy_atom_Å": -1.5, "bonded_neighbours_Å": {"O96": "P95 1.53, Mo158 2.04", "Mo158": "O159 1.68, O160 1.68, O96 2.04, O113 2.10, Cl162 2.31"}, "bader_charges_e": {"O96": -1.47, "Mo158": 2.65}, "gap_eV": {"r²SCAN+rVV10": 2.96, "HSE06-D3(BJ)": 3.73}, "dipole_e_Å": -0.93}], "positions_Å": {"the reaction's top": "P95 11.84 0.65 17.17; O96 10.40 0.33 17.75; H104 9.80 -0.53 17.39; O113 7.94 1.27 18.11; Mo158 9.18 0.57 19.61; O159 10.09 1.88 20.11; O160 10.00 -0.79 20.17; Cl161 8.63 -1.71 17.41; Cl162 7.39 0.57 21.01"}, "notes_on_the_results": {"doubts": ["Its product's acid group has another O that could also bond to the Mo. That chelate wasn't searched for, and may be lower."]}}], "rates": {"celsius": [250, 400, 550], "gas_pressure_Pa": 10, "log10_collisions_with_a_site_per_second": [4.2, 4.2, 4.1], "the_whole_molecule": {"vibrations": "estimated", "entropy_of_adsorption_J_per_mol_K_at_400_C_and_1_bar": -194, "desorption": {"log10_prefactor_per_second_at_400_C": 18.1, "arrhenius_activation_energy_eV_at_400_C": {"r²SCAN+rVV10": 1.36, "rev-vdW-DF2": 1.15, "optB88-vdW": 1.4, "HSE06-D3(BJ)": 1.52, "ωB97M-V": 1.46}, "log10_rate_constant_per_second": {"r²SCAN+rVV10": [5.0, 7.9, 9.8], "rev-vdW-DF2": [7.0, 9.5, 11.1], "optB88-vdW": [4.6, 7.6, 9.5], "HSE06-D3(BJ)": [3.5, 6.7, 8.8], "ωB97M-V": [4.0, 7.1, 9.1], "spread": [3.5, 2.8, 2.3]}}, "log10_share_of_sites_taken_if_it_did_not_react": {"r²SCAN+rVV10": [-0.9, -3.8, -5.7], "rev-vdW-DF2": [-2.8, -5.4, -6.9], "optB88-vdW": [-0.6, -3.5, -5.4], "HSE06-D3(BJ)": [-0.1, -2.6, -4.7], "ωB97M-V": [-0.2, -3.0, -5.0], "spread": [2.7, 2.8, 2.2]}}, "reactions": [{"equation": "O–H* + MoO₂Cl₂ → O–MoO₂Cl* + HCl"}, {"equation": "[C₆H₅O₃P]H* + MoO₂Cl₂ → [C₆H₅O₃P]MoO₂Cl* + HCl, where the inhibitor's group is in square brackets", "vibrations": "calculated and estimated", "over_its_transition_state_from_the_bound_molecule": {"log10_prefactor_per_second_at_400_C": 13.2, "arrhenius_activation_energy_eV_at_400_C": {"r²SCAN+rVV10": 1.05, "rev-vdW-DF2": 1.0, "optB88-vdW": 0.98, "HSE06-D3(BJ)": 1.14, "ωB97M-V": 1.13}, "log10_rate_constant_per_second": {"r²SCAN+rVV10": [3.2, 5.4, 6.8], "rev-vdW-DF2": [3.6, 5.8, 7.1], "optB88-vdW": [3.8, 5.9, 7.2], "HSE06-D3(BJ)": [2.3, 4.7, 6.3], "ωB97M-V": [2.4, 4.8, 6.3], "spread": [1.5, 1.2, 0.9]}}, "log10_reverse_rate_constant_per_second": {"r²SCAN+rVV10": [11.1, 11.6, 11.9], "rev-vdW-DF2": [10.9, 11.4, 11.8], "optB88-vdW": [10.8, 11.4, 11.7], "HSE06-D3(BJ)": [10.9, 11.4, 11.8], "ωB97M-V": [10.7, 11.2, 11.6], "spread": [0.4, 0.4, 0.3]}, "desorption_of_its_by_product": {"log10_rate_constant_per_second": {"r²SCAN+rVV10": ["at once", "at once", "at once"], "rev-vdW-DF2": ["at once", "at once", "at once"], "optB88-vdW": [12.7, "at once", "at once"], "HSE06-D3(BJ)": ["at once", "at once", "at once"], "ωB97M-V": ["at once", "at once", "at once"]}}, "log10_chance_that_a_colliding_molecule_reacts_before_it_leaves": {"r²SCAN+rVV10": [-1.9, -2.6, -3.0], "rev-vdW-DF2": [-3.4, -3.8, -3.9], "optB88-vdW": [-0.9, -1.8, -2.3], "HSE06-D3(BJ)": [-1.2, -2.0, -2.5], "ωB97M-V": [-1.6, -2.4, -2.8], "spread": [2.5, 2.0, 1.6]}, "log10_rate_per_site_per_second_if_it_were_the_only_reaction": {"r²SCAN+rVV10": [2.3, 1.6, 1.2], "rev-vdW-DF2": [0.8, 0.4, 0.2], "optB88-vdW": [3.2, 2.4, 1.8], "HSE06-D3(BJ)": [2.2, 2.1, 1.6], "ωB97M-V": [2.2, 1.8, 1.3], "spread": [2.4, 2.0, 1.6]}}]}, "notes_on_the_results": {"doubts": ["D3's coefficients for Mo switch near these structures, by a step of about 0.12 eV for each such atom, so HSE06-D3(BJ)'s values are less sure."]}}, "run_times": ["annealing of the layer with the learned potential PET-MAD and D3(BJ), 2 runs (157 to 171 atoms): 457 to 1,138 s each on 16 vCPUs (AMD EPYC, Intel Xeon).", "search for the precursor's poses on the layer with the learned potential PET-MAD and D3(BJ), 2 runs (162 to 176 atoms): 793 to 1,059 s each on 16 vCPUs (Intel Xeon).", "search for the precursor's reaction in the layer with the learned potential PET-MAD and D3(BJ), 4 runs (162 to 176 atoms): 2,699 to 3,724 s each on 16 vCPUs (AMD EPYC, Intel Xeon).", "r²SCAN+rVV10 relaxation of a molecule in the DFT code, with the learned potential PET-MAD choosing the steps, 2 runs (2 to 5 atoms): 15 to 22 s each on 8 vCPUs (AMD EPYC).", "r²SCAN+rVV10 single point of a molecule in the DFT code, with a search for lower electronic states, 2 runs (2 to 5 atoms): 16 to 33 s each on 8 vCPUs (AMD EPYC).", "r²SCAN+rVV10 relaxation, with the learned potential PET-MAD choosing the steps, 20 runs (157 to 176 atoms): 22 to 230 s each on 16 vCPUs (AMD EPYC, Intel Xeon).", "anneals by molecular dynamics, and relaxations with a learned potential, and not DFT, 6 runs (162 to 176 atoms): 68 to 160 s each on one shared H100.", "r²SCAN+rVV10 single point, with a search for lower electronic states, 16 runs (157 to 176 atoms): 102 to 678 s each on 16 vCPUs (AMD EPYC, Intel Xeon).", "r²SCAN+rVV10 search for a saddle in the DFT code, with the learned potential PET-MAD choosing the steps, 5 runs (162 to 176 atoms): 91 to 279 s each on 16 vCPUs (AMD EPYC, Intel Xeon).", "rev-vdW-DF2 single point, with a search for lower electronic states, 2 runs (157 to 171 atoms): 35 to 78 s each on 16 vCPUs (AMD EPYC).", "optB88-vdW single point, with a search for lower electronic states, 2 runs (157 to 171 atoms): 92 to 191 s each on 16 vCPUs (AMD EPYC, Intel Xeon).", "HSE06-D3(BJ) single point, with a search for lower electronic states, 2 runs (157 to 171 atoms): 293 to 339 s each on 16 vCPUs (AMD EPYC).", "ωB97M-V single point, with a search for lower electronic states, 2 runs (157 to 171 atoms): 679 to 1,223 s each on 16 vCPUs (AMD EPYC, Intel Xeon).", "rev-vdW-DF2 single point of a molecule in the DFT code, with a search for lower electronic states, 2 runs (2 to 5 atoms): 15 to 16 s each on 8 vCPUs (AMD EPYC).", "optB88-vdW single point of a molecule in the DFT code, with a search for lower electronic states, 2 runs (2 to 5 atoms): 11 to 15 s each on 8 vCPUs (AMD EPYC).", "HSE06-D3(BJ) single point of a molecule in the DFT code, with a search for lower electronic states, 2 runs (2 to 5 atoms): 14 to 23 s each on 8 vCPUs (AMD EPYC).", "ωB97M-V single point of a molecule in the DFT code, with a search for lower electronic states, 2 runs (2 to 5 atoms): 35 to 38 s each on 8 vCPUs (AMD EPYC).", "rev-vdW-DF2 single points on 7 structures in the DFT code, with a search for lower electronic states, 2 runs (162 to 176 atoms): 826 to 2,129 s each on 16 vCPUs (Intel Xeon).", "optB88-vdW single points on 7 structures in the DFT code, with a search for lower electronic states, 2 runs (162 to 176 atoms): 927 to 1,070 s each on 16 vCPUs (AMD EPYC, Intel Xeon).", "HSE06-D3(BJ) single points on 7 structures in the DFT code, with a search for lower electronic states, 2 runs (162 to 176 atoms): 2,459 to 3,021 s each on 16 vCPUs (AMD EPYC).", "a run of the DFT code that needed more memory (176 atoms): 2,749 s on 16 vCPUs (AMD EPYC).", "ωB97M-V single points on 7 structures in the DFT code, with a search for lower electronic states (176 atoms): 6,312 s on 32 vCPUs (AMD EPYC).", "r²SCAN+rVV10 force constants by finite differences in the DFT code, 4 runs (157 to 176 atoms): 230 to 781 s each on 16 vCPUs (AMD EPYC).", "r²SCAN+rVV10 force constants by finite differences in the DFT code (5 atoms): 143 s on 8 vCPUs (AMD EPYC).", "ωB97M-V single points on 7 structures in the DFT code, with a search for lower electronic states (162 atoms): 11,324 s on 16 vCPUs (Intel Xeon)."]}